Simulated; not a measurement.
{"formula": "MnFeCl5", "space_group": "C2/c", "property": "Bader charges", "method": {"name": "r²SCAN+U+rVV10 (U = 1.7 eV on Mn and 2.5 eV on Fe), with Bader's analysis of the density", "program": "our DFT code", "known_error": "In our tests on over 100 crystals, our DFT code's and VASP's mean charges of an element differed by 0.01 e in the median, and by about 0.3 e at most, in perchlorates, where our DFT code's match a calculation with all the electrons."}, "notes": ["Sites are numbered by element in the order of the structure's list, and are given only where an element's atoms differ by 0.05 e or more.", "A Bader charge is not an oxidation state: in a salt it's usually smaller, and in an alloy it also counts how the atoms share the space.", "Our own script averages the atoms' charges, and gives any maximum of the density on a bond between two like atoms of a non-metal or metalloid to those atoms.", "The remaining notes are on the crystal's structure and ground state.", "In our tests on five chlorides and bromides, the gap in r²SCAN with a U was up to 1.5 eV too narrow.", "r²SCAN+U+rVV10 can choose the wrong magnetic order, or give one to a crystal that really has none."], "structure": {"cell": {"a": 9.672, "b": 9.164, "c": 9.34, "beta": 118.78}, "sites": [["Mn", "4a", 0, 0, 0], ["Fe", "4e", 0, 0.4039, 0.25], ["Cl", "4e", 0, 0.9253, 0.25], ["Cl", "8f", 0.0336, 0.273, 0.4632], ["Cl", "8f", 0.2047, 0.4472, 0.8407]], "relaxed_in": "r²SCAN+U+rVV10 (U = 1.7 eV on Mn and 2.5 eV on Fe)", "starting_structure": "a calculated one from the Alexandria database"}, "values": {"mean_charges_e": {"Mn": 1.49, "Fe": 1.61, "Cl": -0.62}, "charges_of_unlike_sites_e": {"Cl1": -0.7, "Cl2": -0.61, "Cl3": -0.59}, "mean_basin_volumes_Å3": {"Mn": 11.2, "Fe": 11.4, "Cl": 31.8}}, "ground_state": {"method": "r²SCAN+U+rVV10", "program": "our DFT code", "energy_above_hull_meV_per_atom": 70, "magnetic_order": "ferrimagnetic"}, "run_times": {"this_property": ["Our DFT code, r²SCAN+U+rVV10 single point with Bader charges (14 atoms, 128 k-points, spin-polarised): 37 s on 16 vCPUs (Intel Xeon)."]}}